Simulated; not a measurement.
{"formula": "ScRhAu4", "space_group": "C2/m", "property": "orbital make-up of the electronic states", "method": {"name": "r²SCAN, with Löwdin's projections of the states", "program": "our DFT code", "known_error": "In our tests on 61 crystals, our DFT code and VASP agreed within 0.05 eV on a centre and 1 point on a share nine times in ten, but another choice of orbitals often changes a share by 10 to 60% of itself, and typically moves a centre by 0.1 eV, or by 0.3 for an early metal's d and 0.7 for a metal's p."}, "notes": ["Our DFT code projects the states on free atoms' orbitals, made orthogonal by Löwdin's method, and our own script averages over energy, so counts and shares are approximate.", "A shell's centre is the mean energy of the middle 80% of its filled states, over all its element's atoms, and its marks are the means around their 10% and 90% points. Its count includes its share of the bonds, so a formally empty shell has one too.", "Energies are from the Fermi level, and states are counted down to −12 eV, or −17 for Sc 3d. A shell may have gaps between its marks, so its centre is a mean and needn't be a level. Weight in a distant band can pull a mark far out, and the centre too.", "Densities of states are of both spins, and are converged to about 5%, except beside narrow peaks and in dips. Those at the Fermi level are averaged over about 0.1 eV, so beside a steep edge they take in its tail.", "The rest of the states lies in shells that aren't named, such as most elements' outer s, or in no orbital, as between the atoms. Most metals' empty p shells aren't projected on, so their neighbours' counts and shares take in part of that weight.", "The d shell of Sc is wide enough to take in part of the neighbours' states, so its weight in the filled states and at the Fermi level can be too high.", "These states are calculated without spin–orbit coupling, which would split Au 5d."], "structure": {"cell": {"a": 5.072, "b": 8.677, "c": 5.018, "beta": 112.56}, "sites": [["Sc", "2a", 0, 0, 0], ["Rh", "2d", 0, 0.5, 0.5], ["Au", "4g", 0, 0.3365, 0], ["Au", "4h", 0, 0.1665, 0.5]], "relaxed_in": "r²SCAN", "starting_structure": "a calculated one from the Alexandria database"}, "values": {"filled_shells": {"Sc 3d": {"electrons_per_atom": 1.8, "centre_eV": -3.09, "lower_mark_eV": -6.5, "upper_mark_eV": -0.4}, "Rh 4d": {"electrons_per_atom": 8.6, "centre_eV": -1.81, "lower_mark_eV": -4.7, "upper_mark_eV": -0.5}, "Au 5d": {"electrons_per_atom": 9.7, "centre_eV": -4.79, "lower_mark_eV": -6.5, "upper_mark_eV": -2.8}}, "states_at_the_fermi_level_per_eV_per_atom": 0.54, "mean_states_per_eV_per_atom_in_ranges_from_the_fermi_level": {"−1.5 to 0 eV": 0.72, "−0.3 to 0 eV": 0.53, "0 to 0.3 eV": 0.51, "0 to 1.5 eV": 0.44}, "shares_at_the_fermi_level_percent": {"Rh 4d": 36, "Sc 3d": 20, "Au 5d": 14, "the rest": 30}, "states_at_the_fermi_level_per_eV_per_atom_of_its_element": {"Sc 3d": 0.65, "Rh 4d": 1.17, "Au 5d": 0.11}}, "ground_state": {"method": "r²SCAN", "program": "our DFT code", "energy_above_hull_meV_per_atom": 75, "magnetic_order": "none"}, "notes_on_the_results": {"notes": ["Within 1.5 eV of the Fermi level the density of states, per eV and atom and averaged over about 0.1 eV, is highest (1.11) at −0.70 eV. It stays above half of that from −0.93 to −0.38 eV. Within 1.5 eV of the Fermi level it is lowest (0.30) at +0.90 eV."]}, "run_times": {"this_property": ["Our DFT code, r²SCAN single point with density of states (6 atoms, 648 k-points, 3,584-point k-mesh for the density of states): 29 s on 16 vCPUs (AMD EPYC)."]}}